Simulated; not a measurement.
{"formula": "Tl4O3", "space_group": "P2_1/m", "property": "phonon spectrum", "method": {"name": "harmonic phonons by finite displacements in r²SCAN+rVV10", "program": "Our DFT code for the forces and phonopy 4.13 for the interpolation, with our own scripts for the force constants and sums", "known_error": "In our tests of r²SCAN, 11 of 136 crystals with a measured structure had an imaginary mode, and in 7 crystals whose lowest mode was at 20i to 73i cm⁻¹, VASP's lay within 9 cm⁻¹ of it."}, "notes": ["The force constants are from frozen waves at 8 distinct wavevectors, on a superlattice that is at least 6 Å across.", "The LO–TO splitting is from Born charges and ε∞ found by perturbation theory in our DFT code with r²SCAN.", "The optical frequencies at Γ are without the shift of the longitudinal modes.", "The dispersion's lines are in the reciprocal axes of the conventional cell, and run from Γ up to the wave that doubles the primitive cell. A point with * is interpolated, which is least sure for the lowest branches, and can make a real mode imaginary. At ζ = 0 the longitudinal modes have their shift for that direction. On a superlattice under 10 Å across, a low mode with * can be off by half or more, as one was in our test of HfVGe. Here the interpolation may well make the lowest modes too soft.", "A negative frequency is an imaginary one.", "Wavevectors q are in the reciprocal axes of the conventional cell.", "The vibrations are calculated without spin–orbit coupling, which can shift them with such heavy atoms."], "caution": "Some of these results are doubtful; see the notes after them.", "values": {"has_imaginary_modes": null, "highest_frequency_cm-1": 429, "optical_frequencies_at_gamma_cm-1": [29, 29, 34, 38, 38, 39, 43, 44, 44, 53, 58, 60, 64, 64, 66, 73, 92, 98, 105, 116, 136, 188, 198, 204, 212, 218, 227, 245, 248, 262, 285, 288, 296, 296, 311, 354, 384, 418, 423], "highest_longitudinal_frequency_at_gamma_cm-1": 429, "frequencies_at_zone_boundary_cm-1": {"q = (0, 0, 1/2)": [12, 14, 21, 26, 28, 29, 32, 38, 39, 43, 44, 46, 52, 55, 59, 66, 67, 73, 76, 94, 95, 104, 119, 136, 189, 196, 205, 212, 220, 228, 248, 252, 263, 287, 288, 300, 314, 323, 384, 413, 427, 428], "q = (1/2, 0, 1/2)": [21, 25, 27, 27, 28, 32, 35, 37, 42, 43, 47, 48, 52, 54, 60, 73, 74, 74, 80, 94, 98, 104, 114, 136, 173, 183, 197, 201, 213, 238, 252, 258, 275, 293, 300, 301, 341, 362, 382, 396, 417, 424], "q = (1/2, 0, 0)": [24, 24, 26, 27, 30, 35, 35, 36, 39, 45, 46, 49, 52, 57, 59, 73, 73, 75, 76, 89, 99, 103, 116, 137, 173, 183, 199, 199, 204, 236, 242, 268, 275, 297, 300, 300, 340, 353, 380, 411, 418, 422], "q = (0, 1/2, 0)": [32, 32, 43, 43, 45, 45, 57, 57, 60, 60, 63, 63, 70, 70, 78, 78, 83, 83, 91, 91, 109, 109, 149, 149, 211, 211, 227, 227, 237, 237, 250, 250, 278, 278, 314, 314, 340, 340, 355, 355, 416, 416], "q = (0, 1/2, 1/2)": [32, 32, 43, 43, 47, 47, 58, 58, 59, 59, 62, 62, 73, 73, 76, 76, 80, 80, 91, 91, 110, 110, 149, 149, 212, 212, 221, 221, 241, 241, 261, 261, 276, 276, 309, 309, 339, 339, 357, 357, 414, 414], "q = (1/2, 1/2, 0)": [35, 35, 42, 42, 50, 50, 58, 58, 60, 60, 65, 65, 69, 69, 76, 76, 85, 85, 89, 89, 110, 110, 145, 145, 180, 180, 200, 200, 220, 220, 243, 243, 287, 287, 334, 334, 353, 353, 359, 359, 405, 405], "q = (1/2, 1/2, 1/2)": [36, 36, 42, 42, 50, 50, 59, 59, 61, 61, 64, 64, 69, 69, 76, 76, 83, 83, 89, 89, 110, 110, 144, 144, 180, 180, 200, 200, 220, 220, 255, 255, 273, 273, 332, 332, 356, 356, 360, 360, 405, 405]}, "dispersion_cm-1": {"(ζ, 0, 0)": {"ζ = 0": [0, 0, 0, 29, 34, 38, 38, 39, 42, 43, 44, 44, 53, 58, 60, 64, 64, 67, 73, 92, 103, 105, 121, 136, 188, 198, 204, 212, 225, 227, 248, 262, 285, 288, 289, 296, 303, 344, 383, 404, 419, 423], "ζ = 1/4*": [13, 15, 21, 30, 34, 34, 35, 38, 40, 44, 45, 47, 54, 56, 58, 68, 70, 73, 74, 90, 101, 104, 119, 137, 181, 194, 199, 202, 212, 234, 246, 269, 276, 290, 295, 299, 322, 349, 381, 407, 419, 423], "ζ = 1/2": [24, 24, 26, 27, 30, 35, 35, 36, 39, 45, 46, 49, 52, 57, 59, 73, 73, 75, 76, 89, 99, 103, 116, 137, 173, 183, 199, 199, 204, 236, 242, 268, 275, 297, 300, 300, 340, 353, 380, 411, 418, 422]}, "(0, ζ, 0)": {"ζ = 0": [0, 0, 0, 29, 29, 34, 38, 38, 39, 43, 44, 45, 56, 58, 60, 64, 64, 67, 73, 92, 98, 105, 116, 136, 198, 202, 212, 218, 227, 245, 245, 248, 285, 288, 296, 296, 311, 354, 357, 383, 418, 423], "ζ = 1/4*": [-6, 30, 32, 36, 37, 40, 42, 48, 51, 58, 62, 63, 64, 67, 68, 68, 75, 80, 91, 99, 107, 108, 127, 134, 206, 209, 219, 228, 228, 239, 248, 253, 284, 286, 287, 313, 340, 345, 349, 373, 409, 416], "ζ = 1/2": [32, 32, 43, 43, 45, 45, 57, 57, 60, 60, 63, 63, 70, 70, 78, 78, 83, 83, 91, 91, 109, 109, 149, 149, 211, 211, 227, 227, 237, 237, 250, 250, 278, 278, 314, 314, 340, 340, 355, 355, 416, 416]}, "(0, 0, ζ)": {"ζ = 0": [0, 0, 0, 29, 30, 34, 38, 38, 39, 43, 44, 44, 53, 58, 60, 64, 64, 73, 75, 92, 99, 105, 119, 136, 188, 198, 204, 212, 219, 227, 248, 249, 262, 285, 288, 296, 299, 351, 383, 414, 423, 429], "ζ = 1/4*": [8, 9, 17, 25, 29, 32, 35, 38, 39, 43, 44, 45, 54, 57, 60, 63, 67, 73, 76, 91, 98, 104, 119, 136, 189, 197, 205, 212, 220, 228, 247, 251, 263, 286, 288, 299, 300, 341, 384, 413, 425, 429], "ζ = 1/2": [12, 14, 21, 26, 28, 29, 32, 38, 39, 43, 44, 46, 52, 55, 59, 66, 67, 73, 76, 94, 95, 104, 119, 136, 189, 196, 205, 212, 220, 228, 248, 252, 263, 287, 288, 300, 314, 323, 384, 413, 427, 428]}}, "density_of_states": {"bin_width_cm-1": 25, "percent_of_modes": [2, 17, 19, 9, 5, 4, 0, 2, 8, 6, 4, 5, 3, 5, 3, 1, 5, 0], "percent_imaginary": 0.7}, "mean_frequency_cm-1": null, "zero_point_energy_meV_per_atom": null, "vibrational_entropy_J_per_K_mol_atoms": null, "isochoric_heat_capacity_J_per_K_mol_atoms": null}, "structure": {"cell": {"a": 7.572, "b": 3.473, "c": 10.874, "beta": 109.25}, "sites": [["Tl", "2e", 0.075, 0.25, 0.3912], ["Tl", "2e", 0.2763, 0.25, 0.8671], ["Tl", "2e", 0.5663, 0.25, 0.3668], ["Tl", "2e", 0.8044, 0.25, 0.8552], ["O", "2e", 0.1354, 0.25, 0.6111], ["O", "2e", 0.7213, 0.25, 0.5984], ["O", "2e", 0.9767, 0.25, 0.174]], "relaxed_in": "r²SCAN+rVV10", "starting_structure": "a calculated one from the Materials Project"}, "ground_state": {"method": "r²SCAN+rVV10", "program": "our DFT code", "energy_above_hull_meV_per_atom": 0, "magnetic_order": "none"}, "notes_on_the_results": {"notes": ["It isn't settled whether any mode is imaginary. Although no mode is imaginary at the wavevectors that were calculated, the interpolation makes 0.7% of the modes between them imaginary, down to 16i cm⁻¹. Calculated directly at q = (2/5, 1/5, −2/5), where it gave 16i, the lowest mode is 23 cm⁻¹.", "The zone's boundary is listed only where a wave doubles the cell. The softest mode there has 94% of its kinetic energy on Tl, and moves the atoms mostly along b.", "The sums over the modes don't count as values, since they need every mode to be real, which is in doubt. With every imaginary mode, which is 0.7% of all, taken as a real one of the same size, the sums over the zone give a mean frequency of 162 cm⁻¹, a zero-point energy of 30.1 meV per atom, and at 298 K an entropy of 40.7 and a heat capacity of 23.2 J/(K·mol of atoms). The lowest gap in the spectrum runs from 149 to 173 cm⁻¹.", "The remaining notes are on the crystal's structure and ground state.", "At its size, the gap in r²SCAN+rVV10 is typically 20 to 40% too narrow, by our tests, and can be under half the real one."]}, "run_times": {"this_property": ["Our DFT code, r²SCAN+rVV10 single point (14 atoms, 96 k-points): 23 s on 4 vCPUs (AMD EPYC).", "Our DFT code, r²SCAN+rVV10 single point, 141 runs: from 8 s (14 atoms, 96 k-points) to 64 s (70 atoms, 18 k-points) on 16 vCPUs, summing to 56 min.", "Our DFT code, r²SCAN DFPT permittivity and Born charges with their ground state (14 atoms, 96 k-points, further k-points of its own for the field's response): 2.0 min on 16 vCPUs (AMD EPYC).", "phonopy, phonon spectrum and thermal properties from given force constants (14 atoms): 4 s on 4 vCPUs (AMD EPYC).", "phonopy, phonon density of states from given force constants (14 atoms): 2 s on 4 vCPUs (AMD EPYC).", "phonopy, phonon dispersion from given force constants (14 atoms): 1 s on 4 vCPUs (AMD EPYC).", "Together these used 15 vCPU-hours."]}}